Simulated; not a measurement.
{"formula": "FrLiMgPo2", "space_group": "I-4m2", "property": "Bader charges", "method": {"name": "r²SCAN+rVV10, with Bader's analysis of the density", "program": "our DFT code", "known_error": "In our tests on over 100 crystals, our DFT code's and VASP's mean charges of an element differed by 0.01 e in the median, and by about 0.3 e at most, in perchlorates, where our DFT code's match a calculation with all the electrons."}, "notes": ["A Bader charge is not an oxidation state: in a salt it's usually smaller, and in an alloy it also counts how the atoms share the space.", "Our own script averages the atoms' charges, and gives any maximum of the density on a bond between two like atoms of a non-metal or metalloid to those atoms.", "The values leave out spin–orbit coupling.", "The remaining notes are on the crystal's structure and ground state.", "Nearly all the compounds of Fr and Po from which the hull is built are copies of like elements' compounds, so a missing competing phase is likelier than usual.", "Without spin–orbit coupling, the gap in r²SCAN+rVV10 of a compound of Pb, Bi or Po can be far wider than the real one, as it is in PbTe and Bi₂Te₃.", "With spin–orbit coupling a gap in r²SCAN+rVV10 is usually too narrow, so it needn't be nearer the real one than the gap without."], "values": {"mean_charges_e": {"Fr": 0.76, "Li": 0.87, "Mg": 1.56, "Po": -1.6}, "mean_basin_volumes_Å3": {"Fr": 45.0, "Li": 4.1, "Mg": 8.1, "Po": 61.6}}, "structure": {"cell": {"a": 4.742, "c": 16.035}, "sites": [["Fr", "2a", 0, 0, 0], ["Li", "2c", 0, 0.5, 0.25], ["Mg", "2d", 0, 0.5, 0.75], ["Po", "4e", 0, 0, 0.3545]], "relaxed_in": "r²SCAN+rVV10", "starting_structure": "a guess, made by putting other elements into another crystal's structure, with its cell estimated from like compounds, by learned potentials and a fit to DFT's volumes"}, "ground_state": {"method": "r²SCAN+rVV10", "program": "our DFT code", "energy_above_hull_meV_per_atom": 0, "magnetic_order": "none"}, "run_times": {"this_property": ["Our DFT code, r²SCAN+rVV10 single point with Bader charges (5 atoms, 243 k-points): 20 s on 4 vCPUs (Intel Xeon)."]}}